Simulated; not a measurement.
{"formula": "Cu3Mg(OH)6Cl2", "space_group": "P-3m1", "property": "effective masses", "method": {"name": "r²SCAN+rVV10 without spin–orbit coupling or phonons, as the bare bands' conductivity masses, averaged over each edge's carriers at 300 K", "program": "The DFT code and BoltzTraP2 26.3.1", "known_error": "We have no test on magnets or on bands as narrow as its electrons', whose masses depend strongly on the functional, and whose real carriers often hop as small polarons."}, "notes": ["A carrier's mass is the harmonic mean over directions.", "The distance to the next band is the least at one k-point, among the states within 0.1 eV of the edge.", "A density-of-states mass is that of one band with both spins which would hold as many carriers.", "The moments are held in their order, which a real crystal may have lost at 300 K. Another order, even of nearly the same energy, can halve or double a heavy mass.", "Values are capped at 50 mₑ. A heavier mass is only rough, and the interpolation's noise can make it far too light.", "The remaining notes are on the crystal's structure and ground state.", "Without a U, the gap in r²SCAN+rVV10 of a compound with moments on an open d shell can be several times too narrow.", "r²SCAN+rVV10 can choose the wrong magnetic order, or give one to a crystal that really has none."], "caution": "Some of these results are doubtful; see the notes after them.", "values": {"electron_mass_mₑ": 4.9, "electron_masses_by_direction_mₑ": {"in the ab plane": 3.4, "along c": 46}, "electron_density_of_states_mass_mₑ": 6.5, "effective_density_of_conduction_states_at_300_K_per_cm3": 4.1e+20, "conduction_bottom_at": "M", "distance_to_the_next_conduction_band_of_its_spin_eV": 0.18, "distance_to_the_conduction_bottom_of_the_other_spin_eV": 2.33, "hole_mass_mₑ": 2.6, "hole_masses_by_direction_mₑ": {"in the ab plane": 1.7, "along c": "over 50"}, "hole_density_of_states_mass_mₑ": 2.8, "effective_density_of_valence_states_at_300_K_per_cm3": 1.2e+20, "valence_top_at": "Γ", "distance_to_the_next_valence_band_of_its_spin_eV": 0.32, "distance_to_the_valence_top_of_the_other_spin_eV": 0.2}, "structure": {"cell": {"a": 6.196, "c": 5.717}, "sites": [["Cu", "3e", 0.5, 0, 0], ["Mg", "1a", 0, 0, 0], ["O", "6i", 0.1753, 0.8247, 0.1586], ["H", "6i", 0.2, 0.8, 0.3226], ["Cl", "2d", "1/3", "2/3", 0.628]], "relaxed_in": "r²SCAN+rVV10", "starting_structure": "a measured one from the Crystallography Open Database"}, "ground_state": {"method": "r²SCAN+rVV10", "program": "dft", "energy_above_hull_meV_per_atom": 0, "magnetic_order": "ferromagnetic", "kind_of_order_is_decided_in_this_method": false}, "notes_on_the_results": {"notes": ["Holes, whose edge lies at Γ: 1.73 mₑ in the ab plane and 190 along c, with a harmonic mean of 2.59. Their density-of-states mass, that of one band with both spins which would hold as many carriers as all their valleys do, is 2.79 mₑ. At the edge's own wavevector, the next band of its spin lies 0.40 eV lower. Among the states within 0.1 eV of the edge, that vertical distance falls to about 0.32 eV. The other spin's edge lies about 0.20 eV lower.", "The gap of these bands, 1.30 eV, is well under HSE06's, 3.81, but HSE06 can overstate the gaps of such compounds, so either may be the nearer.", "The remaining notes are on the crystal's structure and ground state.", "The magnetic order is undecided, since the lowest states are too close to rank with confidence."]}, "run_times": {"this_property": ["r²SCAN+rVV10 single point with band energies, 4 runs (18 atoms, 288 k-points, spin-polarised): from 11 s (bands at 247 k-points) to 27 s (bands at 320 k-points) on 16 vCPUs (AMD EPYC), summing to 65 s.", "BoltzTraP2, band interpolation and Boltzmann transport (18 atoms, 9 bands, 249 irreducible k-points): 7 s on 4 vCPUs (AMD EPYC).", "Together these used 18 vCPU-minutes."]}}